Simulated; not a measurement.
{"formula": "LaCo2Zn", "space_group": "R3m", "property": "plasma frequency and Fermi velocity", "method": {"name": "r²SCAN", "program": "The DFT code and BoltzTraP2 26.3.1", "known_error": "In our tests on 28 metals, its plasma frequencies missed the measured ones by 13% in the median and were mostly too high, most of all in the magnets Fe and FeSn, at 1.7 and 2.6 times the measured."}, "notes": ["BoltzTraP2 interpolated the bands from 264 irreducible k-points. The sums over the Fermi surface are at 300 K, without spin–orbit coupling. The plasma frequency is Drude's, unscreened. All electrons are taken to have one mean free path λ, which isn't calculated. Correlations that make electrons heavier are left out.", "These are the figures of the magnetic order that is given, and can change much with that order.", "The remaining notes are on the crystal's structure and ground state.", "r²SCAN puts the magnetic metals Cr, Fe and Co too low in energy beside many of their compounds, so one that has been made can seem unstable, most of all where that element is among its competing phases.", "r²SCAN can give a metal moments that are too large, or that the real one lacks, and can choose the wrong order."], "caution": "The crystal's structure or ground state is in some doubt; see the notes after the results.", "values": {"plasma_frequency_eV": 3.55, "rms_fermi_velocity_1e5_m_per_s": 4.09, "resistivity_times_mean_free_path_1e-16_ohm_m2": 17.7, "lowest_plasma_frequency_eV": 2.71, "highest_plasma_frequency_eV": 3.9, "resistivity_times_mean_free_path_along_best_axis_1e-16_ohm_m2": 15.0, "resistivity_times_mean_free_path_along_worst_axis_1e-16_ohm_m2": 27.2, "spin_polarisation_of_current_percent": 55}, "structure": {"cell": {"a": 4.078, "c": 15.748}, "sites": [["La", "3a", 0, 0, 0], ["Co", "3a", 0, 0, 0.1973], ["Co", "3a", 0, 0, 0.5221], ["Zn", "3a", 0, 0, 0.8064]], "relaxed_in": "r²SCAN", "starting_structure": "a calculated one from the Alexandria database"}, "ground_state": {"method": "r²SCAN", "program": "dft", "energy_above_hull_meV_per_atom": 62, "magnetic_order": "ferromagnetic", "kind_of_order_is_decided_in_this_method": false}, "notes_on_the_results": {"notes": ["The plasma frequency is 3.90 eV in the ab plane and 2.71 along c, with a root mean square of 3.55.", "The resistivity times λ is 15.0 × 10⁻¹⁶ Ω m² in the ab plane and 27.2 along c, with a harmonic mean of 17.7.", "The mean plasma frequency is 3.13 eV for the majority spin and 1.68 eV for the minority spin, which add in squares. In these sums the two spins have 0.38 and 0.16 states per eV and atom, with root-mean-square velocities of 4.31 and 3.52 × 10⁵ m/s. With one relaxation time, the current's spin polarisation is 55%, in favour of the majority spin.", "The remaining notes are on the crystal's structure and ground state.", "The crystal lies 62 meV per atom above another structure of this formula, one from Alexandria in space group Pmma.", "The magnetic order is undecided, since the lowest states are too close to rank with confidence."]}, "run_times": {"this_property": ["r²SCAN single point with band energies, 3 runs (4 atoms, 4,000 k-points, spin-polarised): from 21 s (bands at 133 k-points) to 28 s (bands at 320 k-points) on 16 vCPUs (Intel Xeon), summing to 73 s.", "BoltzTraP2, band interpolation and Boltzmann transport, 2 runs (4 atoms, 6 bands): 9 s (264 irreducible k-points) and 10 s (133 irreducible k-points) on 4 vCPUs (Intel Xeon).", "Together these used 21 vCPU-minutes."]}}